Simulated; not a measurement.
{"formula": "Ba4Cu3Ge20", "space_group": "Pm-3n", "property": "relaxed structure and ground state", "method": {"name": "BEEF-vdW", "program": "VASP 6.6.1", "in_general": "The crystal is relaxed with density functional theory in VASP, a plane-wave PAW code, using BEEF-vdW, a nonlocal van der Waals functional that was trained on molecules, solids and surfaces, with spin. DFT starts from a learned potential's guess (PET-MAD or PET-OMat) where that lies near the starting structure, and from the starting structure too where the guess goes far. A few collinear magnetic orders are tried wherever a moment survives, and the relaxation keeps the starting symmetry unless such an order lowers it. All this is at 0 K, for perfectly ordered crystals, without zero-point energy, spin–orbit coupling or a Hubbard U. VASP gives the energies, forces and stresses, and our own optimiser moves the atoms and the cell, with the stress corrected for the finite cutoff."}, "values": {"volume_Å3_per_atom": 23.98, "density_g_per_cm3": 5.62, "formation_energy_eV_per_atom": -0.27, "band_gap_eV": 0.0, "magnetic_order": "none"}, "structure": {"cell": {"a": 10.9}, "sites": [["Ba", "2a", 0, 0, 0], ["Ba", "6c", 0.25, 0, 0.5], ["Cu", "6d", 0.25, 0.5, 0], ["Ge", "16i", 0.1828, 0.1828, 0.1828], ["Ge", "24k", 0, 0.1187, 0.3164]], "relaxed_in": "BEEF-vdW", "starting_structure": "a measured one from the Crystallography Open Database", "before_relaxation": {"space_group": "Pm-3n", "cell": {"a": 10.676}, "sites": [["Ba", "2a", 0, 0, 0], ["Ba", "6c", 0.25, 0, 0.5], ["Cu", "6d", 0.25, 0.5, 0], ["Ge", "16i", 0.1832, 0.1832, 0.1832], ["Ge", "24k", 0, 0.1194, 0.3148]]}}, "measured": ["Measured at an unlisted temperature: a = 10.676 Å (Johnsen et al., Chemistry of Materials 18, 4633, 2006; COD 4002394). The relaxed volume is 6.4% larger. In the measured cell, the relaxed fractional coordinates put every atom within 0.02 Å of its measured place."], "notes_on_the_results": {"notes": ["Relaxed Ba₄Cu₃Ge₂₀: space group Pm-3n, 54 atoms in the primitive cell, 23.98 Å³ per atom, 5.62 g/cm³", "Neighbours: Ba1 has 20 Ge (8 at 3.45 and 12 at 3.68 Å). Ba2 has 20 Ge (8 at 3.62, 8 at 4.06 and 4 at 4.22 Å) and 4 Cu at 3.85 Å. Cu has 4 Ge at 2.46 Å and 4 Ba at 3.85 Å. Ge1 has 4 Ge (1 at 2.54 and 3 at 2.56 Å), 4 Ba (1 at 3.45 and 3 at 4.06 Å) and 3 Cu at 4.06 Å [6 more Ge at 3.99 to 4.08 Å]. Ge2 has 1 Cu at 2.46 Å, 3 Ge (2 at 2.56 and 1 at 2.59 Å) and 4 Ba (2 at 3.62, 1 at 3.68 and 1 at 4.22 Å) [7 more Ge at 4.00 to 4.11 Å].", "Formation energy: −0.270 eV per atom, from bcc Ba (space group Im-3m), fcc Cu (space group Fm-3m) and Ge (space group Fd-3m).", "Magnetism: no moments survive from a start with parallel spins.", "Band gap (BEEF-vdW): none, so it is a metal. Its Fermi level lies about 0.2 eV below a gap of about 0.3 eV, with 2 holes between them for every 54 atoms. The density of states at the Fermi level, averaged over about 0.1 eV, is 0.32 per eV per atom."]}, "run_times": {"this_calculation": ["The learned potential PET-MAD, first guess at the structure, which DFT may not use (54 atoms): 14 s on 4 vCPUs (AMD EPYC).", "VASP, BEEF-vdW single point, 2 runs (54 atoms): 9.5 min (4 k-points, spin-polarised, light settings) and 25 min (54 k-points) on 32 vCPUs (AMD EPYC).", "The learned potential PET-OMat, finite-difference Hessian to precondition DFT's relaxation (54 atoms): 11 s on 4 vCPUs (AMD EPYC).", "VASP, BEEF-vdW relaxation (54 atoms, 3×3×3 k-mesh, 14 steps): 89 min on 32 vCPUs (AMD EPYC).", "VASP, BEEF-vdW single point with band energies (54 atoms, 54 k-points, bands at 26 k-points): 69 min on 32 vCPUs (AMD EPYC).", "Together these used 102 vCPU-hours."]}}